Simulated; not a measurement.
{"formula": "Y2Au3GaAl4", "space_group": "P-4m2", "property": "plasma frequency and Fermi velocity", "method": {"name": "r²SCAN", "program": "The DFT code and BoltzTraP2 26.3.1", "known_error": "In our tests on 28 metals, its plasma frequencies missed the measured ones by 13% in the median and were mostly too high, most of all in the magnets Fe and FeSn, at 1.7 and 2.6 times the measured."}, "notes": ["BoltzTraP2 interpolated the bands from 252 irreducible k-points. The sums over the Fermi surface are at 300 K, without spin–orbit coupling. The plasma frequency is Drude's, unscreened. All electrons are taken to have one mean free path λ, which isn't calculated. Correlations that make electrons heavier are left out."], "structure": {"cell": {"a": 4.246, "c": 10.697}, "sites": [["Y", "2g", 0, 0.5, 0.2467], ["Au", "1a", 0, 0, 0], ["Au", "2g", 0, 0.5, 0.6346], ["Ga", "1b", 0.5, 0.5, 0], ["Al", "1c", 0.5, 0.5, 0.5], ["Al", "1d", 0, 0, 0.5], ["Al", "2g", 0, 0.5, 0.8628]], "relaxed_in": "r²SCAN", "starting_structure": "a calculated one from the Alexandria database"}, "values": {"plasma_frequency_eV": 5.11, "rms_fermi_velocity_1e5_m_per_s": 7.49, "resistivity_times_mean_free_path_1e-16_ohm_m2": 15.0, "lowest_plasma_frequency_eV": 3.93, "highest_plasma_frequency_eV": 5.6, "resistivity_times_mean_free_path_along_best_axis_1e-16_ohm_m2": 12.6, "resistivity_times_mean_free_path_along_worst_axis_1e-16_ohm_m2": 24.3}, "ground_state": {"method": "r²SCAN", "program": "dft", "energy_above_hull_meV_per_atom": 3, "magnetic_order": "none"}, "notes_on_the_results": {"notes": ["The plasma frequency is 5.60 eV in the ab plane and 3.93 along c, with a root mean square of 5.11. On their own k-mesh, these sums have 0.34 states per eV and atom at the Fermi level.", "The resistivity times λ is 12.6 × 10⁻¹⁶ Ω m² in the ab plane and 24.3 along c, with a harmonic mean of 15.0."]}, "run_times": {"this_property": ["r²SCAN single point with band energies (10 atoms, 256 k-points, bands at 50 k-points): 23 s on 4 vCPUs (AMD EPYC).", "r²SCAN single point with band energies, 4 runs (10 atoms, 256 k-points): from 12 s (bands at 115 k-points) to 19 s (bands at 320 k-points) on 16 vCPUs (AMD EPYC), summing to 62 s.", "BoltzTraP2, band interpolation and Boltzmann transport, 3 runs (10 atoms, 6 bands): from 8 s (50 irreducible k-points) to 9 s (252 irreducible k-points) on 4 vCPUs (AMD EPYC), summing to 26 s.", "Together these used 20 vCPU-minutes."]}}